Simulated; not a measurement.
{"formula": "La2Ni2O5", "space_group": "P4_2/m", "property": "refractive index and optical absorption", "method": {"name": "r²SCAN+U by independent particles, moved to HSE06's gap, without excitons, local fields, phonons or spin–orbit coupling", "program": "dft"}, "notes": ["r²SCAN+U misplaces the f levels of La, so the transitions from or to them are unreliable.", "The onsets share the error of HSE06's gap. In our tests on eight compounds of Cr, Fe, Co or Ni without moments, HSE06's gap was always wider than the measured one, by 0.5 to 2.3 eV, about as much as it lay above plain r²SCAN's.", "The remaining notes are on the crystal's structure and ground state.", "In a compound of low-spin Fe, Co or Ni without moments, the gap in r²SCAN+U can be too wide as well as too narrow."], "caution": "Some of these results are doubtful; see the notes after them.", "values": {"refractive_index_at_long_wavelengths": 2.23, "electronic_permittivity": 4.96, "refractive_index_at_589_nm": 2.32, "refractive_index_at_589_nm_by_polarisation": {"across c": 2.26, "along c": 2.43}, "birefringence_at_long_wavelengths": 0.123, "birefringence_at_589_nm": 0.168, "abbe_number": 17, "onset_of_direct_absorption_at_1_per_μm_eV": 3.39, "onset_above_band_gap_eV": 0.09, "onset_of_direct_absorption_at_10_per_μm_eV": 3.75, "direct_absorption_at_589_nm_per_μm": 0, "efficiency_of_an_ideal_solar_cell_0.5_μm_thick_by_direct_absorption_percent": 1.7}, "structure": {"cell": {"a": 6.631, "c": 5.386}, "sites": [["La", "4j", 0.1089, 0.27, 0], ["Ni", "4j", 0.4124, 0.6734, 0], ["O", "2e", 0, 0, 0.25], ["O", "8k", 0.2233, 0.5879, 0.2443]], "relaxed_in": "r²SCAN+U (U = 2.4 eV on Ni)", "starting_structure": "a guess, made by putting other elements into another crystal's structure, and relaxing or resizing it with learned potentials"}, "ground_state": {"method": "r²SCAN+U", "program": "dft", "energy_above_hull_meV_per_atom": 148, "magnetic_order": "none"}, "notes_on_the_results": {"notes": ["The shift to HSE06's gap, of 1.37 eV, is probably set by d or f levels. It would then be false for the other transitions, and this spectrum far from the real one.", "Every transition is moved up by 1.37 eV, which makes the least direct gap 3.32 eV, as in HSE06. That is also its band gap, to within 0.02 eV.", "The transition across r²SCAN+U's least direct gap, at Γ, is forbidden or nearly so: its Kane energy 2|p|²/m is under 0.01 eV. The first transition at that point whose mean Kane energy is 1 eV or more lies 1.78 eV higher.", "The polarisations' onsets lie close together: their spread, from where one reaches 1 per μm to where all do, is 0.03 eV.", "Up to 10 eV, the mean ε₂, smoothed by 0.1 eV, has peaks of 3.1 at 3.9 eV, 4.2 at 5.3 eV and 4.9 at 7.7 eV.", "If this gap lies between the filled and the empty d levels of Ni, HSE06 may overstate it, since in pyrite it sets such levels over 1 eV farther apart than GW does (Zhang and Jiang, 2021, Front. Chem. 9, 747972). The onsets would then be too high, and the index too low.", "The remaining notes are on the crystal's structure and ground state.", "Another structure of this formula, one from the Materials Project in space group Ima2, lies 72 meV per atom below the crystal.", "Another structure of this formula, one from the Materials Project in space group C2/c, lies 56 meV per atom below the crystal."], "on_the_method": {"known_error": "In our test on pyrite, in which so large a shift was set by d levels, this method put the edge of absorption over 1 eV too high."}}, "run_times": {"this_property": ["HSE06 single point with band energies (18 atoms, 54 k-points, bands at 6 k-points): 22 s on 16 vCPUs (AMD EPYC).", "r²SCAN+U single point with independent-particle optics (18 atoms, 160 k-points, 80-point k-mesh for the optics, 209 bands, k·p interpolation between the k-points): 79 s on 4 vCPUs (AMD EPYC).", "r²SCAN+U single point with independent-particle optics (18 atoms, 160 k-points, 1 k-point for the optics, 94 empty bands): 31 s on 4 vCPUs (AMD EPYC).", "Together these used 13 vCPU-minutes."]}}